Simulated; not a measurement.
{"step": "Ni(Me-amd)2* + H* → Ni(Me-amd)* + HMe-amd*", "abbreviations": {"HMe-amd": "N,N'-dimethylacetamidine, C4H10N2", "Me-amd": "N,N'-dimethylacetamidinate, C4H9N2"}, "face": "NiAl(100)", "about": "Part of a network of reactions for the thermal atomic layer deposition of NiAl on itself. The slab was cut from the crystal at rev-vdW-DF2's lattice (a = 2.881 Å), and is 8.6 Å thick, with its lowest 57% of atoms held and Al outermost. In rev-vdW-DF2 its surface energy is 26% above that of the lowest face that was tried, (110), at chemical potentials midway between those of the film's equilibria with its two neighbouring solids. In rev-vdW-DF2's tests of this slab with Cl, CO and an adatom, a finer k-mesh than the energies' moved an energy of adsorption by up to 0.02 eV (1.4%), a wider cell (where the site was the same) by 0.007 eV (0.4%), and more held layers by 0.03 eV (1.9%), where the percentages are of those energies' mean size.", "method": "Plane-wave PAW DFT in our DFT code. rev-vdW-DF2 made the structures and vibrations, from starts that learned potentials proposed, and r²SCAN+rVV10, optB88-vdW and RPBE are single points on those structures. optB88-vdW is close kin to rev-vdW-DF2, so their agreement shows little, and RPBE has no dispersion, so it binds large fragments too weakly. A star marks what is adsorbed. Each fragment is alone in its cell on a clean face, where a film that grows is crowded and rough. Energies are electronic, with no zero-point energy unless they say so. The slab is Al72Ni54, with its lowest 72 atoms held, in a cell of 1.49 nm² by 27.5 Å, with a dipole correction. Its k-mesh is 2×2 shifted for structures and 3×3 shifted for energies, which are extrapolated from a Gaussian smearing of 0.2 eV. Each energy had a search for lower electronic states. rev-vdW-DF2's also tested for a magnet, and the other methods have spin only where it found one. Wavenumbers are with the slab held still, so by the reduced mass the stretch of a bond to one of its atoms is too low, by up to about half where that atom is much the lighter. Reactants and products are each at their lowest found, and apart, from runs that aren't among those timed here. For a metal complex that any cycle doses, a whole silane, H2, O2, O3 and N2O, that is only among the forms in which it lands from the gas. Atoms count as bonded within 1.22 times the sum of their covalent radii plus 0.1 Å, and hollows of different stacking aren't told apart.", "search": "The learned potential PET-MAD began 64 scans, and refined the lowest, which it also tried at 24 other places. Another learned potential climbed from 32 copies of the lowest tops. A second search began from a low pose of Ni(Me-amd)2* that DFT had relaxed. DFT tried 2 of the lowest paths, and a lower one may exist. Moves between sites and conformers are taken to be faster than the step. One calculator jumped between all these structures, which is the likely cause of any warning on its trajectory's energy.", "known_errors": ["Against 15 barriers of small molecules on Ru, Rh, Ir and NiAl, derived from measurements (three are those of functionals that match molecular beams, one of them RPBE), the mean absolute error was 0.41 eV (46% of the mean size) in rev-vdW-DF2, 0.50 (55%) in r²SCAN+rVV10, 0.35 (39%) in optB88-vdW and 0.16 (18%) in RPBE. On average rev-vdW-DF2 put the 7 from the gas 0.56 eV (77%) too low, the 5 splittings on the surface 0.29 eV (31%) too low and the 3 recombinations 0.28 eV (22%) too high. In rev-vdW-DF2, 29 differences between them of over 0.2 eV (0.87 on average) were 58% off, and 86% had the right sign. So rev-vdW-DF2 missed our pass mark (0.2 eV and 25%, with differences under 50% off and 85% right in sign). RPBE met it. Trends between faces are barely tested. No measured case had a halogen, a precursor or a large ligand, or was on Mo or a silicide.", "In all 26 whole reactions that were checked against tabulated enthalpies (of metal halides, carbonyls and RuO₄), all four methods put the way from the gaseous precursor to the film too far uphill, by a mean 1.6 to 1.9 eV a molecule (47% to 57% of the mean size). Their spread doesn't show this error, and how it's shared among the steps is unknown.", "A random 162 steps were searched again on PET-MAD alone, about three times as hard and from another seed. In rev-vdW-DF2 its top was over 0.1 eV lower (about 14% of a typical barrier) in 24, and that much higher in 11. Only 10 of the lower ones were converged saddles that lead to the products, and those were at most 0.5 eV lower.", "As a test of the program alone, VASP made r²SCAN+rVV10 single points on the same structures for 1099 steps of smaller fragments without spin. Its barriers differed from our DFT code's by a mean 0.004 eV (0.6% of their mean size), and by at most 0.03."], "outcome": "The top is a saddle that was converged on DFT's forces, with a negative curvature along its mode. DFT relaxations from its two sides gave the structures before and after it. Those could stop at 0.05 eV/Å, so either may be a shelf and no true minimum.", "top_above_the_reactants_eV": {"r²SCAN+rVV10": 1.57, "optB88-vdW": 1.66, "RPBE": 1.58}, "reaction_energy_eV": {"r²SCAN+rVV10": -0.56, "optB88-vdW": -0.65, "RPBE": -0.7, "signs": "agree"}, "rates": {"about": "By transition-state theory, at kT/h over the highest in free energy of the top and the two sides, with no tunnelling, diffusion or count of equivalent paths. Where two fragments meet, a constant is per site, and is to be multiplied by both coverages. The adsorbate's atoms vibrate harmonically on a rigid slab, with imaginary modes and those under 50 cm⁻¹ raised to that, which understates the entropy of what is loosely bound.", "°C": [200, 300, 400], "forward": {"rev-vdW-DF2_zero_point_change_to_the_top_eV": 0.01, "rev-vdW-DF2_prefactor_over_the_top_at_300_°C_per_s": "7.2e+12", "log10_rate_constant_per_s": {"rev-vdW-DF2": [-3.8, -0.9, 1.2], "r²SCAN+rVV10": [-4.0, -1.1, 1.0], "optB88-vdW": [-5.0, -1.8, 0.4], "RPBE": [-4.1, -1.1, 0.9], "range": [1.2, 0.9, 0.8], "range_without_RPBE": [1.2, 0.9, 0.8]}}, "backward": {"rev-vdW-DF2_zero_point_change_to_the_top_eV": -0.14, "rev-vdW-DF2_prefactor_over_the_top_at_300_°C_per_s": "4.8e+13", "log10_rate_constant_per_s": {"rev-vdW-DF2": [-8.4, -4.5, -1.7], "r²SCAN+rVV10": [-7.5, -3.8, -1.1], "optB88-vdW": [-9.4, -5.3, -2.4], "RPBE": [-9.2, -5.1, -2.3], "range": [1.9, 1.5, 1.3], "range_without_RPBE": [1.9, 1.5, 1.3]}}}, "in_rev-vdW-DF2": {"apart": {"Ni(Me-amd)2*": "Ni to 4 Al and 1 Ni; N to 1 Al (×3); C to 1 Al; N to 2 Al", "H*": "H to 1 Al", "Ni(Me-amd)*": "Ni to 4 Al and 1 Ni; N to 1 Al; C to 1 Al; N to 2 Al", "HMe-amd*": "N to 2 Al; C to 1 Al; N to 1 Al"}, "along_the_path": {"before": {"eV_against_the_top_on_the_structures_mesh": -0.59, "parting_Ni1–N6_Å": 1.94, "forming_N6–H32_Å": 2.4, "bonded": "Ni to 3 Al; N to 1 Al (×3); C to 1 Al; N to 2 Al"}, "top": {"eV_against_the_top_on_the_structures_mesh": 0.0, "parting_Ni1–N6_Å": 2.03, "forming_N6–H32_Å": 1.45, "bonded": "Ni to 4 Al and 1 Ni; N to 1 Al (×3); C to 1 Al; N to 2 Al"}, "after": {"eV_against_the_top_on_the_structures_mesh": -0.67, "parting_Ni1–N6_Å": 2.9, "forming_N6–H32_Å": 1.04, "bonded": "Ni to 4 Al and 1 Ni; N to 1 Al (×3); C to 1 Al; N to 2 Al"}}, "at_the_top": {"bonds_to_the_slab_Å": {"Ni1–Al(s)": [2.41, 2.46, 2.67, 2.73], "Ni1–Ni(s)": [2.75], "N6–Al(s)": [2.04], "C7–Al(s)": [2.14], "N12–Al(s)": [1.95, 2.17], "N21–Al(s)": [1.98], "N27–Al(s)": [1.98]}, "own_bonds_Å": {"Ni1–N6": 2.03, "C2–N6": 1.48, "N6–C7": 1.54, "C7–C8": 1.52, "C7–N12": 1.5, "N12–C13": 1.48, "C17–N21": 1.47, "Ni1–C22": 2.17, "N21–C22": 1.36, "C22–C23": 1.51, "Ni1–N27": 2.03, "C22–N27": 1.39, "N27–C28": 1.47, "Ni1–H32": 1.51}, "bader_charge_e": -3.19, "bader_charges_e": {"Ni1": -0.22, "C2": 0.29, "N6": -1.11, "C7": -0.01, "C8": 0.01, "N12": -1.43, "C13": 0.28, "C17": 0.31, "N21": -1.31, "C22": 0.81, "C23": 0.03, "N27": -1.3, "C28": 0.31}, "work_function_eV": {"clean": 4.24, "with_it": 2.97}, "d_band_centre_of_the_bonded_atoms_when_clean_eV": -1.97, "largest_move_of_a_slab_atom_Å": 0.23, "wavenumbers_cm-1": "923i 66 87 98 106 118 126 135 154 168 174 181 202 214 229 234 249 257 266 270 281 292 313 341 358 362 370 386 426 459 490 501 503 553 600 646 704 771 782 799 946 987 992 1010 1015 1022 1060 1071 1074 1086 1096 1097 1104 1111 1132 1135 1159 1307 1337 1349 1358 1384 1386 1397 1404 1414 1417 1422 1425 1428 1429 1436 1440 1446 1449 1451 1464 1821 2885 2897 2898 2907 2909 2926 2951 2959 2962 2969 2972 2976 2978 2989 3007 3012 3038 3086", "structure_Å": "Ni1 0.00 0.00 1.51; C2 -0.50 -2.69 2.80; H3 -0.19 -2.57 3.85; H4 -0.50 -3.75 2.53; H5 -1.52 -2.31 2.67; N6 0.40 -1.95 1.88; C7 1.83 -2.52 1.76; C8 2.25 -3.27 3.02; H9 3.30 -3.59 2.89; H10 1.66 -4.18 3.16; H11 2.19 -2.67 3.95; N12 2.75 -1.37 1.46; C13 3.35 -0.72 2.65; H14 4.06 -1.37 3.17; H15 2.58 -0.39 3.37; H16 3.89 0.18 2.31; C17 -3.43 -0.01 2.84; H18 -4.24 -0.32 2.16; H19 -3.86 0.71 3.55; H20 -3.10 -0.90 3.40; N21 -2.36 0.59 2.04; C22 -1.35 1.18 2.73; C23 -1.41 1.25 4.23; H24 -2.08 2.08 4.53; H25 -0.44 1.43 4.68; H26 -1.82 0.33 4.66; N27 -0.39 1.92 2.05; C28 0.60 2.64 2.88; H29 1.11 1.98 3.60; H30 1.38 3.04 2.21; H31 0.13 3.49 3.40; H32 0.60 -0.76 2.67; Ni(s) -0.23 0.22 -1.23; Al(s) 1.92 0.04 0.05; Al(s) -2.32 0.26 0.09; Al(s) -0.24 -1.88 -0.06; Al(s) -0.29 2.25 0.10; Al(s) 1.80 -3.77 0.03; Al(s) 3.84 -1.82 -0.08"}}, "notes": ["Whatever has over nine atoms other than H is in a wider cell than the rest. Each energy is taken against its own cell's clean slab."], "run_times": ["a search for a fragment's poses with the learned potential PET-MAD (157 atoms): 3,890 s on 16 vCPUs (Intel Xeon).", "a search for a step's saddles with the learned potential PET-MAD, 2 runs (158 atoms): 5,111 to 11,205 s each on 16 vCPUs (Intel Xeon).", "rev-vdW-DF2 search for a saddle and its ends in our DFT code, with the learned potential PET-MAD choosing the steps, 2 runs (158 atoms): 1,002 to 2,421 s each on 16 vCPUs (AMD EPYC).", "rev-vdW-DF2 relaxation of a slab in our DFT code (126 atoms): 69 s on 16 vCPUs (Intel Xeon).", "rev-vdW-DF2 single point on a slab in our DFT code, with a search for lower electronic states, 2 runs (126 atoms): 41 to 721 s each on 16 vCPUs (AMD EPYC).", "r²SCAN+rVV10 single point on a slab in our DFT code, with a search for lower electronic states, 2 runs (126 to 158 atoms): 275 to 311 s each on 16 vCPUs (AMD EPYC, Intel Xeon).", "optB88-vdW single point on a slab in our DFT code, with a search for lower electronic states, 2 runs (126 to 158 atoms): 201 to 259 s each on 16 vCPUs (Intel Xeon).", "RPBE single point on a slab in our DFT code, with a search for lower electronic states, 2 runs (126 to 158 atoms): 128 to 196 s each on 16 vCPUs (Intel Xeon).", "searches for saddles and their ends with a learned potential, and not DFT (158 atoms): 47 s on one shared H100.", "a run of our DFT code that needed more memory (158 atoms): 770 s on 16 vCPUs (AMD EPYC).", "rev-vdW-DF2 single point on a slab in our DFT code, with a search for lower electronic states (158 atoms): 291 s on 32 vCPUs (AMD EPYC).", "rev-vdW-DF2 force constants of an adsorbate by finite differences in our DFT code, 6 runs (158 atoms): 728 to 2,636 s each on 16 vCPUs (AMD EPYC, Intel Xeon)."]}